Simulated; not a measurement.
{"formula": "ZrPd6Pt2", "space_group": "C2/m", "property": "orbital make-up of the electronic states", "method": {"name": "r²SCAN, with Löwdin's projections of the states", "program": "our DFT code", "known_error": "In our tests on 61 crystals, our DFT code and VASP agreed within 0.05 eV on a centre and 1 point on a share nine times in ten, but another choice of orbitals often changes a share by 10 to 60% of itself, and typically moves a centre by 0.1 eV, or by 0.3 for an early metal's d and 0.7 for a metal's p."}, "notes": ["Our DFT code projects the states on free atoms' orbitals, made orthogonal by Löwdin's method, and our own script averages over energy, so counts and shares are approximate.", "A shell's centre is the mean energy of the middle 80% of its filled states, over all its element's atoms, and its marks are the means around their 10% and 90% points. Its count includes its share of the bonds, so a formally empty shell has one too.", "Energies are from the Fermi level, and states are counted down to −12 eV, or −17 for Zr 4d. A shell may have gaps between its marks, so its centre is a mean and needn't be a level. Weight in a distant band can pull a mark far out, and the centre too.", "Densities of states are of both spins, and are converged to about 5%, except beside narrow peaks and in dips. Those at the Fermi level are averaged over about 0.1 eV, so beside a steep edge they take in its tail.", "The rest of the states lies in shells that aren't named, such as most elements' outer s, or in no orbital, as between the atoms. Most metals' empty p shells aren't projected on, so their neighbours' counts and shares take in part of that weight.", "These states are calculated without spin–orbit coupling, which would split Pt 5d."], "values": {"filled_shells": {"Zr 4d": {"electrons_per_atom": 2.7, "centre_eV": -3.19, "lower_mark_eV": -5.3, "upper_mark_eV": -0.9}, "Pd 4d": {"electrons_per_atom": 9.3, "centre_eV": -2.65, "lower_mark_eV": -4.8, "upper_mark_eV": -0.6}, "Pt 5d": {"electrons_per_atom": 9.0, "centre_eV": -2.94, "lower_mark_eV": -4.9, "upper_mark_eV": -0.6}}, "states_at_the_fermi_level_per_eV_per_atom": 0.92, "mean_states_per_eV_per_atom_in_ranges_from_the_fermi_level": {"−1.5 to 0 eV": 1.49, "−0.3 to 0 eV": 1.36, "0 to 0.3 eV": 0.52, "0 to 1.5 eV": 0.43}, "shares_at_the_fermi_level_percent": {"Pd 4d": 67, "Pt 5d": 22, "Zr 4d": 2, "the rest": 9}, "states_at_the_fermi_level_per_eV_per_atom_of_its_element": {"Zr 4d": 0.2, "Pd 4d": 0.92, "Pt 5d": 0.91}}, "structure": {"cell": {"a": 8.834, "b": 3.998, "c": 8.329, "beta": 107.93}, "sites": [["Zr", "2a", 0, 0, 0], ["Pd", "4i", 0.001, 0, 0.6686], ["Pd", "4i", 0.3333, 0, 0.1151], ["Pd", "4i", 0.3337, 0, 0.4469], ["Pt", "4i", 0.3342, 0, 0.7787]], "relaxed_in": "r²SCAN", "starting_structure": "a calculated one from the Alexandria database"}, "ground_state": {"method": "r²SCAN", "program": "our DFT code", "energy_above_hull_meV_per_atom": 31, "magnetic_order": "none"}, "notes_on_the_results": {"notes": ["Within 1.5 eV of the Fermi level the density of states, per eV and atom and averaged over about 0.1 eV, is highest (1.74) at the lower end of that range. Within 1.5 eV of the Fermi level it is lowest (0.30) at the upper end of that range.", "The remaining notes are on the crystal's structure and ground state.", "The crystal lies 31 meV per atom above another structure of this formula, one built by analogy with a form of ZrPd₆Au₂, in space group P4_2/mnm."]}, "run_times": {"this_property": ["Our DFT code, r²SCAN single point with density of states (9 atoms, 500 k-points, 2,916-point k-mesh for the density of states): 77 s on 16 vCPUs (Intel Xeon)."]}}